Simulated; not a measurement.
{"formula": "MgZn7Se8", "space_group": "F-43m", "property": "barrier to an ion's migration", "of": {"ion": "Mg", "charge": 2, "mechanism": "interstitial", "path": "the easiest"}, "method": {"name": "HSE06 in a supercell, on paths from nudged elastic bands in the learned potential PET-MAD", "program": "The DFT code, with UPET 0.3.1 and ASE 3.30 for the paths", "known_error": "In our tests on 21 barriers of charged defects in insulators, nearly all of them vacancies, HSE06 missed the measured one by 0.16 eV on average and was too low in 17, where r²SCAN missed by 0.13 eV."}, "notes": ["The barrier is the least energy, above the lowest form of one isolated interstitial, at which the hops that were found join into an endless path. The energy to make the interstitial, its binding to other defects, and zero-point motion are left out.", "The supercell has 64 atoms and repeats every 11.4 Å, with the crystal's lattice held. The interstitial is made by adding Mg²⁺, against a uniform background charge, so no polaron goes with it. The lattice is r²SCAN's, and HSE06's own could give another barrier. The potential has no notion of charge, so its own energies may be those of another charge.", "The potential's own values, the hops' lengths, the neighbours at the saddle and the size corrections come from structures that the learned potential PET-MAD relaxed and DFT didn't. The potential was trained on r²SCAN, and has no notion of charge.", "Each energy has its own size correction, for the strain between the defect and its periodic copies, which the potential finds in a cell of 256 atoms.", "HSE06 samples the supercell's whole zone with one special k-point.", "The limiting hop is that of DFT's path, and needn't be the one that sets the potential's own barrier.", "The search follows a limited number of forms and hops, and can miss a lower path.", "Fixed settings of the search for hops, unless a run says otherwise: BFGS relaxes the defect's forms to 0.015 eV/Å or for 150 steps, whichever comes first. A band starts with 5 to 9 images between its ends, and has springs of 1 eV/Å² and the improved tangent. FIRE moves it to 0.3 eV/Å or for 25 steps, and then, with its top image climbing and looser limits for the others, to 0.04 eV/Å or for 80 steps. A band that passes a resting place is split there. A top image that hasn't settled is then moved on its own, by BFGS. A hop is given up if its ends relax to other places, if over 0.12 eV/Å is left on its top image, or if an atom jumps over 2.2 Å between images. In a larger cell BFGS relaxes each form and saddle to 0.01 eV/Å or for 110 steps, with a saddle kept from moving along its band. Any band still running 120 minutes into the search is stopped, and so is any relaxation at 180 minutes.", "Fixed settings of DFT's correction of a hop: it takes up to 10 quasi-Newton steps, which start from the potential's force constants and move no atom over 0.2 Å. They end once the next is predicted to change the energy by under 0.02 eV, or 0.06 after the last that is allowed, and that change is added. A saddle whose first forces reach 0.15 eV/Å (rms) is also tested by a step off it, if any step is left. HSE06 takes its own such steps after the semilocal functional's, from that one's geometry and force constants wherever it has settled the cell.", "The remaining notes are on the crystal's structure and ground state.", "The gap in r²SCAN is typically 20 to 30% too narrow, by our tests."], "values": {"barrier_eV": 0.82, "path_crosses_the_crystal": "in all three directions", "hops_calculated_in_DFT": [{"between": "form A and form D", "length_Å": 2.46, "direction": "along ⟨111⟩", "saddle_above_the_lowest_form_eV": 0.79}, {"between": "form C and form D", "length_Å": 2.44, "direction": "along ⟨111⟩", "saddle_above_the_lowest_form_eV": 0.82}], "energy_above_the_lowest_form_eV": {"form A": 0.0, "form B": 0.08, "form C": 0.12}, "neighbours_of_the_moving_ion": {"at_the_limiting_saddle": "3 Se at 2.45 Å and 3 Zn at 2.70 Å", "nearest_other_atom_there": "Se at 3.63 Å", "nearest_Se_there_had_they_not_moved": "2.36 Å"}, "size_correction_in_the_barrier_eV": -0.03, "by_the_learned_potential_alone": {"barrier_eV": 0.85, "energies_along_the_limiting_hop_without_size_correction_eV": [0.07, 0.25, 0.66, 0.88, 0.73, 0.39, 0.22], "limiting_hop_bows_by_Å": 0.0}}, "structure": {"cell": {"a": 11.402}, "sites": [["Mg", "4a", 0, 0, 0], ["Zn", "4b", 0.5, 0.5, 0.5], ["Zn", "24g", 0, 0.25, 0.25], ["Se", "16e", 0.128, 0.128, 0.128], ["Se", "16e", 0.6251, 0.6251, 0.6251]], "relaxed_in": "r²SCAN", "starting_structure": "an ordered model of a disordered alloy, made by putting other elements into a structure from the Materials Project or the Crystallography Open Database and relaxing it with the learned potential PET-OMat"}, "ground_state": {"method": "r²SCAN", "program": "dft", "energy_above_hull_meV_per_atom": 9, "magnetic_order": "none"}, "notes_on_the_results": {"notes": ["As the potential relaxes it, without DFT, the interstitial can rest in several forms. Form A is at (0.25, 0.25, 0.25), with 4 Se at 2.46 Å and 6 Zn at 3.04 Å. Form B, which is 0.06 eV higher, is at (0.25, 0.25, 0.75), with 4 Se at 2.51 Å and 6 Zn at 3.00 Å. Form C, which is 0.07 eV higher, is at (0.00, 0.25, 0.00), with 4 Se at 2.50 Å and 5 Zn at 3.00 Å. Form D, which is 0.22 eV higher, is at (0.13, 0.37, 0.13), with 4 Zn at 2.73 Å and 6 Se at 2.75 to 2.81 Å.", "For the lowest interstitial, the limiting saddle, the other forms and the other saddle, DFT's energy is that of a structure which the potential relaxed and DFT didn't, since DFT's forces on it were already small.", "For comparison, r²SCAN by the DFT code puts the limiting saddle 0.80 eV above the same form of the interstitial, with the same correction for the cell's size, where HSE06 has 0.82. The semilocal functional's forces were already small for the interstitial and the saddle, which it left as the potential had relaxed them.", "On the interstitial and the saddle as the potential had relaxed them, HSE06 found forces of 0.05 and 0.06 eV/Å (rms), so small that the gain from relaxing was only estimated.", "In the supercell the potential has 0.89 eV for the saddle that limits its own easiest path, and on the same structures, with no atom moved, a second potential, PET-OMat, has 0.74 eV."]}, "run_times": {"this_property": ["HSE06 single point, 6 runs: from 19 s (16 atoms, 16 k-points) to 91 s (65 atoms, 1 k-point, charged cell) on 16 vCPUs (AMD EPYC), summing to 7.3 min.", "r²SCAN single point, 6 runs: from 7 s (16 atoms, 16 k-points) to 32 s (65 atoms, 1 k-point, charged cell) on 4 vCPUs (AMD EPYC), summing to 2.6 min.", "The learned potential PET-MAD, relaxations and nudged elastic bands for an interstitial's hops (65 atoms, at least 2 paths, minima and saddles relaxed again with 257 atoms): 60 s on 16 vCPUs (Intel Xeon).", "The learned potential PET-MAD, finite-difference Hessian to precondition DFT's steps, 5 runs (65 atoms): 39 to 52 s each on 4 vCPUs (Intel Xeon), summing to 3.9 min.", "Together these used 2.6 vCPU-hours."]}}